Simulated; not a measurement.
{"formula": "Eu(OH)2·H2O", "space_group": "P2_1/m", "property": "magnetic ground state among collinear orders", "method": {"name": "r²SCAN", "program": "dft", "known_error": "On compounds whose moments are Eu's in our tests, it told rightly whether a magnet has a net moment or is an antiferromagnet in 40 of 65, gave a net moment to 25 of the 51 antiferromagnets, and gave moments to all 6 that have no magnetic order. Its competing phases and elements may have used any of our builds. Put on one zero, their energies agreed within 0.13 meV per atom in nine of ten, but about one magnetic run in fifty ended in another state."}, "notes": ["The moments are spins alone, and a site's is that within a sphere whose radius is about 0.4 of its atom's shortest bond.", "The polarisation is averaged over about 0.1 eV.", "r²SCAN can make the volume of a compound of divalent Eu 5% too small.", "Going by its formulas, the lowest mixture of competing phases holds more trivalent Eu than the crystal does. r²SCAN binds that ion too weakly, and so puts the crystal too low against that mixture, by up to about 80 meV per atom.", "r²SCAN can choose the wrong magnetic order in a metal."], "caution": "Some of these results are doubtful; see the notes after them.", "structure": {"cell": {"a": 6.107, "b": 3.95, "c": 6.611, "beta": 110.62}, "sites": [["Eu", "2e", 0.1348, 0.25, 0.2825], ["O", "2e", 0.1593, 0.25, 0.6909], ["O", "2e", 0.5842, 0.25, 0.3718], ["O", "2e", 0.8003, 0.25, 0.9281], ["H", "2e", 0.2143, 0.25, 0.8472], ["H", "2e", 0.6394, 0.25, 0.9187], ["H", "4f", 0.3354, 0.5539, 0.6671]], "relaxed_in": "r²SCAN", "starting_structure": "a guess, made by putting other elements into another crystal's structure, and relaxing or resizing it with learned potentials"}, "values": {"magnetic_order": "ferromagnetic", "kind_of_order_is_decided_in_this_method": false, "net_moment_μB_per_formula_unit": 7.0, "magnetisation_T": 1.09, "site_moments_μB": {"Eu": 6.76}, "spin_polarisation_at_fermi_level_percent": 89, "list_of_orders": [{"order": "parallel spins", "energy_meV_per_magnetic_atom": 0}, {"order": "spins opposed in none of the Eu–Eu pairs at 3.95 Å, all at 4.03 Å, all at 4.27 Å and none at 4.80 Å", "energy_meV_per_magnetic_atom": 0.8}, {"order": "spins opposed in none of the Eu–Eu pairs at 3.95 Å, all at 4.03 Å, all at 4.27 Å and all at 4.80 Å", "energy_meV_per_magnetic_atom": 0.9}, {"order": "spins opposed in none of the Eu–Eu pairs at 3.95 Å, none at 4.03 Å, none at 4.27 Å and all at 4.80 Å", "energy_meV_per_magnetic_atom": 0.9}, {"order": "spins opposed in all of the Eu–Eu pairs at 3.95 Å, half at 4.03 Å, half at 4.27 Å and half at 4.80 Å", "energy_meV_per_magnetic_atom": 2.7}]}, "ground_state": {"method": "r²SCAN", "program": "dft", "energy_above_hull_meV_per_atom": 14}, "notes_on_the_results": {"notes": ["By their coarse meshes of k-points, the list's energies can be several meV off.", "The crystal lies 14 meV per atom above another structure of this formula, one built by analogy in space group Pmc2_1.", "The magnetic order is undecided, since the lowest states are too close to rank with confidence. One of them has opposed spins and no net moment, and the values are for another.", "This is the lowest state found from 12 collinear starts. The list's distances and energies, per Eu, are from rougher runs with fewer k-points, on the structure relaxed from parallel spins. With the full k-points, and relaxed only where that promised a gain, the best other state (spins opposed in none of the pairs at 3.95 Å, all at 4.03 Å, all at 4.27 Å and all at 4.80 Å) lies 0.7 meV per Eu higher. The list leaves out further states, from +0.9 up.", "It isn't a half-metal: the minority spin has a gap of 4.90 eV, but the Fermi level lies 0.20 eV above it. r²SCAN puts europium's filled 4f states too high, which often closes a gap, and then makes its magnetic order and spin polarisation unreliable. In that functional the crystal's electrons nearly fill whole bands, so the real one may well be a semiconductor."]}}